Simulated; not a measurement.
{"formula": "Pb(OH)I", "space_group": "Pnma", "property": "elastic stiffness", "method": {"name": "r²SCAN, from the stresses under strains of about 1% with the atoms relaxed, at 0 K", "program": "dft", "known_error": "In our tests of r²SCAN on semiconductors and insulators without moments, the bulk modulus was typically 6% from the measured one (167 crystals), and the shear modulus 4%, mostly too high (57)."}, "notes": ["The constants are the independent ones, in Voigt's notation, with x along a and y in the plane of a and b.", "The first three moduli are a polycrystal's, as Hill's means of Reuss's and Voigt's bounds, and they give the sound speeds and the Debye temperature. The hydrostatic bulk modulus is a single crystal's, in the limit of zero pressure. The minimum conductivity is Cahill's estimate of what vibrations alone would carry in the same solid fully disordered, at high temperature, and isn't the crystal's.", "An elastically stable crystal can still have unstable vibrations.", "The values leave out spin–orbit coupling.", "The remaining notes are on the crystal's structure and ground state.", "The gap in r²SCAN is typically 20 to 30% too narrow, by our tests.", "With spin–orbit coupling a gap in r²SCAN is usually too narrow, so it needn't be nearer the real one than the gap without."], "structure": {"cell": {"a": 7.915, "b": 4.233, "c": 10.557}, "sites": [["Pb", "4c", 0.1803, 0.25, 0.0794], ["O", "4c", 0.3858, 0.25, 0.4656], ["H", "4c", 0.3146, 0.25, 0.3911], ["I", "4c", 0.4483, 0.25, 0.8189]], "relaxed_in": "r²SCAN", "starting_structure": "a measured one from the Crystallography Open Database"}, "values": {"bulk_modulus_GPa": 24.8, "shear_modulus_GPa": 11.2, "young_modulus_GPa": 29.1, "poisson_ratio": 0.3, "elastically_stable": true, "elastic_constants_GPa": {"C11": 35.3, "C12": 16.9, "C13": 16.6, "C22": 52.9, "C23": 15.8, "C33": 39.4, "C44": 10.5, "C55": 10.5, "C66": 9.7}, "density_g_per_cm3": 6.59, "hydrostatic_bulk_modulus_GPa": 24.5, "bulk_modulus_bounds_GPa": [24.5, 25.1], "shear_modulus_bounds_GPa": [11.0, 11.4], "universal_anisotropy_index": 0.2, "bulk_over_shear_modulus": 2.22, "young_moduli_along_x_y_z_GPa": [26.1, 42.9, 30.2], "linear_compressibilities_along_x_y_z_per_TPa": [17.2, 9.09, 14.5], "longitudinal_sound_speed_km_per_s": 2.45, "transverse_sound_speed_km_per_s": 1.3, "mean_sound_speed_km_per_s": 1.45, "debye_temperature_K": 154, "minimum_lattice_thermal_conductivity_W_per_m_K": 0.36}, "measured": ["Measured: density 6.827 g/cm³ (iodolaurionite, single crystal, 288 K, specific gravity)."], "ground_state": {"method": "r²SCAN", "program": "dft", "energy_above_hull_meV_per_atom": 0, "magnetic_order": "none"}, "run_times": {"this_property": ["r²SCAN relaxation in a fixed cell for the elastic constants, 7 runs (16 atoms, 60 k-points): from 16 s (1 step) to 62 s (6 steps) on 4 vCPUs, summing to 4.5 min."]}}